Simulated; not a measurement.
{"formula": "Y6Ru2Bi", "space_group": "Immm", "property": "magnetic ground state among collinear orders", "method": {"name": "r²SCAN", "program": "dft", "known_error": "On metals with no moment on V to Ni or in an f shell in our tests, it told rightly whether a magnet has a net moment or is an antiferromagnet in 4 of 7, gave moments to 7 of 18 that have no magnetic order, and made weak magnets' moments several times too large. Its competing phases and elements may have used any of our builds. Put on one zero, their energies agreed within 0.13 meV per atom in nine of ten, but about one magnetic run in fifty ended in another state."}, "notes": ["The moments are spins alone, and a site's is that within a sphere whose radius is about 0.4 of its atom's shortest bond.", "A label such as Ru1 counts that element's sites, in the structure's order.", "The values with spin–orbit coupling rest on a further run, with no atom moved and the spins started along c. All the others leave it out."], "caution": "Some of these results are doubtful; see the notes after them.", "values": {"magnetic_order": "ferromagnetic", "kind_of_order_is_decided_in_this_method": false, "net_moment_μB_per_formula_unit": 0.41, "magnetisation_T": 0.02, "site_moments_μB": {"Ru1": -0.06}, "spin_polarisation_at_fermi_level_percent": -8, "with_spin_orbit": {"net_spin_moment_μB_per_formula_unit": 0.15}, "without_it_on_the_same_k_points": {"net_spin_moment_μB_per_formula_unit": 0.15}, "list_of_orders": [{"order": "parallel spins", "energy_meV_per_magnetic_atom": 0}, {"order": "no moments", "energy_meV_per_magnetic_atom": 5.2}]}, "structure": {"cell": {"a": 9.557, "b": 9.797, "c": 10.304}, "sites": [["Y", "8l", 0, 0.288, 0.2369], ["Y", "8m", 0.1827, 0, 0.1711], ["Y", "8n", 0.285, 0.3183, 0], ["Ru", "4g", 0, 0.1681, 0], ["Ru", "4i", 0, 0, 0.3777], ["Bi", "2b", 0, 0.5, 0.5], ["Bi", "2d", 0.5, 0, 0.5]], "relaxed_in": "r²SCAN", "starting_structure": "a calculated one from the Alexandria database"}, "ground_state": {"method": "r²SCAN", "program": "dft", "energy_above_hull_meV_per_atom": 56}, "notes_on_the_results": {"notes": ["By their coarse meshes of k-points, the list's energies can be several meV off.", "The polarisation is averaged over about 0.1 eV, and is negative since it favours the minority spin.", "The magnetic order is undecided, since no order with opposed spins was tried. The values are for parallel spins. DFT often gives a metal weak moments that the real one lacks, so this one's may not be real.", "This is the lowest state found from two collinear starts. The list's distances and energies, per magnetic atom, are from rougher runs with fewer k-points, on the structure relaxed from parallel spins. With the full k-points, and relaxed only where that promised a gain, the best other state lies 4.4 meV per magnetic atom higher. Most of the moment lies outside the spheres of the atoms that count as magnetic, so these energies aren't couplings between those atoms' spins. The atoms that count as magnetic here are half of the Ru.", "Its states at the Fermi level have no value with spin–orbit coupling, since the ground state and the further runs with it and without it don't all have the same net moment, which may or may not be the coupling's doing."]}}